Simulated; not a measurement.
{"formula": "NaMnBi", "space_group": "P4/nmm", "property": "dielectric response", "method": {"name": "r²SCAN+rVV10 finite displacements for the vibrations and the Born charges, by forces and Berry phases, and HSE06 perturbation theory for the electronic permittivity, at 0 K, in its magnetic order", "program": "dft", "known_error": "In our tests of this method on magnetic insulators in which HSE06 gave a value, most of them with a U, the electronic permittivity was typically 5% from the measured one (12 crystals, whose mean errors reached 10%), and the static one typically 7% (15, many measured at room temperature, whose mean errors reached 21%)."}, "notes": ["Perturbation theory here doesn't take r²SCAN with spin, so the electronic permittivity is HSE06's, on the same structure.", "The indices and the reflectance, at normal incidence, hold well below the gap and above the vibrations, and the polarisability is by Clausius and Mossotti's relation. A single permittivity is a mean over directions, and the single index and the reflectance follow from the mean electronic permittivity. The principal indices are listed lowest first, and the birefringence is their spread.", "Tensors have x along a and y in the plane of a and b, and a Born tensor is that of the atom at its site's listed position, with a row for each direction of the field.", "The listed frequencies are harmonic, at Γ and transverse, with each degenerate set given once. Stability away from Γ wasn't calculated.", "The remaining notes are on the crystal's structure and ground state.", "The ground state's two gaps alone don't show whether spin–orbit coupling has inverted the bands.", "Without spin–orbit coupling, the gap in r²SCAN+rVV10 of a compound of Pb, Bi or Po can be far wider than the real one, as it is in PbTe and Bi₂Te₃.", "With spin–orbit coupling a gap in r²SCAN+rVV10 is usually too narrow, unless the bands are inverted, so it needn't be nearer the real one than the gap without.", "r²SCAN+rVV10 can choose the wrong magnetic order, or give one to a crystal that really has none."], "caution": "Some of these results are doubtful; see the notes after them.", "structure": {"origin_choice": 2, "cell": {"a": 4.504, "c": 7.603}, "sites": [["Na", "2c", 0.25, 0.25, 0.3432], ["Mn", "2a", 0.75, 0.25, 0], ["Bi", "2c", 0.25, 0.25, 0.7712]], "relaxed_in": "r²SCAN+rVV10", "starting_structure": "a calculated one from the Materials Project"}, "values": {"static_permittivity": 13.8, "electronic_permittivity": 10.1, "ionic_permittivity": 3.64, "refractive_index": 3.19, "principal_refractive_indices": [2.906, 3.317, 3.317], "birefringence": 0.411, "reflectance_below_the_gap": 0.273, "electronic_polarisability_Å3_per_formula_unit": 13.9, "static_permittivity_tensor": [[14.5, 0, 0], [0, 14.5, 0], [0, 0, 12.3]], "electronic_permittivity_tensor": [[11.0, 0, 0], [0, 11.0, 0], [0, 0, 8.44]], "born_charges_e": [{"site": "Na", "mean": 1.28, "tensor": [[1.18, 0, 0], [0, 1.18, 0], [0, 0, 1.47]]}, {"site": "Mn", "mean": 0.82, "tensor": [[1.14, 0, 0], [0, 1.14, 0], [0, 0, 0.19]]}, {"site": "Bi", "mean": -2.1, "tensor": [[-2.32, 0, 0], [0, -2.32, 0], [0, 0, -1.66]]}], "infrared_active_frequencies_cm-1": [129, 134, 156, 198], "permittivity_that_each_adds": [1.38, 1.27, 0.99, 0.0], "other_optical_frequencies_cm-1": [52, 93, 133, 147, 156, 163], "highest_polar_longitudinal_frequency_cm-1": 198}, "ground_state": {"method": "r²SCAN+rVV10", "program": "dft", "energy_above_hull_meV_per_atom": 0, "magnetic_order": "antiferromagnetic"}, "notes_on_the_results": {"notes": ["Of the 3.64 that the ions add to the mean permittivity, 1.38 comes from the vibration at 129 cm⁻¹ (kinetic energy 91% Na), 1.27 from that at 134 cm⁻¹ (86% Na and 13% Bi) and 0.99 from that at 156 cm⁻¹ (76% Mn and 23% Bi). The polar vibrations' mean frequency, weighted by what each adds and taken over inverse squares, is 137 cm⁻¹.", "The lowest optical vibration's kinetic energy is 84% Bi and 11% Mn, and the highest one's 80% Mn and 14% Bi.", "Spin–orbit coupling may invert the bands, and these values, which leave it out, could then be far off.", "Where the gap without exact exchange is narrow or closed, as it is here, HSE06's electronic permittivity can be far off.", "Whether it has a gap depends on its magnetic state, since it is a metal in at least one other that was tried.", "The structure's symmetry forbids piezoelectricity.", "For comparison, the crystal was relaxed again and calculated wholly in PBEsol, with a U of 3.9 eV on Mn, without dispersion forces. Its volume there is 4.9% larger. Its gap on the k-mesh is then 0.30 eV. That gives a mean electronic permittivity of 13.47 and a static one of 18.7, with the lowest vibration at 52 cm⁻¹. That relaxation, and any run in PBEsol with phonons or Berry phases, count in this record's times, but not in its values."]}, "run_times": {"this_property": ["r²SCAN+rVV10 finite-difference Γ-point phonons with their ground state (6 atoms, 150 k-points, spin-polarised): 75 s on 16 vCPUs (Intel Xeon).", "r²SCAN+rVV10 single point with Berry-phase polarisation, 6 runs (6 atoms, 320 k-points, spin-polarised): 27 to 43 s each on 4 vCPUs (Intel Xeon), summing to 3.9 min.", "r²SCAN+rVV10 single point with Berry-phase polarisation, 3 runs (6 atoms, 320 k-points, spin-polarised): 9 to 59 s each on 16 vCPUs, summing to 97 s.", "HSE06 single point (6 atoms, 75 k-points, spin-polarised): 29 s on 16 vCPUs (Intel Xeon).", "HSE06 DFPT permittivity and Born charges with their ground state (6 atoms, 75 k-points, 1,152-point non-uniform k-mesh for the field's response in a reduced basis, 18-point k-mesh for the exact exchange in that response, spin-polarised): 15 min on 32 vCPUs (Intel Xeon).", "PBEsol+U single point, 5 runs (6 atoms, spin-polarised): from 7 s (36 k-points, light settings) to 20 s (256 k-points) on 4 vCPUs (Intel Xeon), summing to 53 s.", "PBEsol+U search for the lowest filling of the orbitals, 2 runs (6 atoms, 18 k-points, spin-polarised, light settings): 5 to 8 s each on 4 vCPUs (Intel Xeon).", "PBEsol+U relaxation (6 atoms, 128 k-points, spin-polarised, 6 steps): 31 s on 4 vCPUs (Intel Xeon).", "PBEsol+U single point with band energies, 4 runs (6 atoms, 256 k-points, spin-polarised): from 17 s (bands at 1 k-point) to 40 s (bands at 97 k-points) on 4 vCPUs (Intel Xeon), summing to 96 s.", "PBEsol+U DFPT Γ-point phonons, permittivity and Born charges with their ground state (6 atoms, 256 k-points, 1,568-point non-uniform k-mesh for the field's response in a reduced basis, spin-polarised): 8.4 min on 16 vCPUs (Intel Xeon).", "Together these used 12 vCPU-hours."]}}